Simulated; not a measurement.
{"formula": "K3Yb(SO4)3", "space_group": "Cc", "property": "refractive index and optical absorption", "method": {"name": "r²SCAN by independent particles, moved to HSE06's gap, without excitons, local fields, phonons or spin–orbit coupling", "program": "dft", "known_error": "We have no test on compounds of ytterbium, and in our tests on 54 other crystals with direct gaps over 1.2 eV, it missed the refractive index measured below the gap by 3% on average."}, "notes": ["Spin–orbit coupling, which is left out, splits a partly filled f shell, and may change the gap and this spectrum markedly.", "The onsets share the error of HSE06's gap. We have no test on such magnets, and in our tests on 44 magnetic insulators of 3d metals HSE06 missed the measured gap by 0.7 eV on average.", "Coordinates of k are in the reciprocal axes of the conventional cell.", "The remaining notes are on the crystal's structure and ground state.", "r²SCAN binds trivalent Yb too weakly, by about 0.6 eV for each Yb atom beyond its usual error, and divalent YbCl₂ by 0.4, in our tests against measurement. It also puts Yb's filled 4f levels too high, which narrows the gap of a compound of divalent Yb or closes it.", "Beside the open 4f shell of trivalent Ce, Eu or Yb, the gap in r²SCAN usually opens at the 4f levels, and was 4 to 8 times too narrow in our tests on five oxides.", "With spin–orbit coupling a gap in r²SCAN is usually too narrow, so it needn't be nearer the real one than the gap without.", "r²SCAN can choose the wrong magnetic order, or give one to a crystal that really has none."], "caution": "Some of these results are doubtful; see the notes after them.", "structure": {"cell": {"a": 10.318, "b": 14.966, "c": 9.028, "beta": 124.23}, "sites": [["K", "4a", 0, 0.018, 0], ["K", "4a", 0.0975, 0.4363, 0.9063], ["K", "4a", 0.139, 0.2444, 0.2454], ["Yb", "4a", 0.3298, 0.1584, 0.8912], ["S", "4a", 0.2453, 0.357, 0.6268], ["S", "4a", 0.3202, 0.0603, 0.5216], ["S", "4a", 0.4927, 0.31, 0.2406], ["O", "4a", 0.0662, 0.1461, 0.6567], ["O", "4a", 0.0808, 0.3335, 0.4787], ["O", "4a", 0.1222, 0.1918, 0.9359], ["O", "4a", 0.1588, 0.0622, 0.3628], ["O", "4a", 0.247, 0.4436, 0.7036], ["O", "4a", 0.3051, 0.2874, 0.7695], ["O", "4a", 0.322, 0.0681, 0.6872], ["O", "4a", 0.3399, 0.3561, 0.5524], ["O", "4a", 0.357, 0.3598, 0.2062], ["O", "4a", 0.3918, 0.0296, 0.0367], ["O", "4a", 0.4162, 0.1303, 0.5155], ["O", "4a", 0.4482, 0.2166, 0.175]], "relaxed_in": "r²SCAN", "starting_structure": "a calculated one from the Materials Project"}, "values": {"refractive_index_at_long_wavelengths": 1.52, "electronic_permittivity": 2.3, "refractive_index_at_589_nm": 1.53, "refractive_index_at_589_nm_by_polarisation": {"at 5° from c": 1.51, "along b": 1.53, "nearly perpendicular to the bc plane": 1.54}, "birefringence_at_long_wavelengths": 0.023, "birefringence_at_589_nm": 0.026, "abbe_number": 71, "onset_of_direct_absorption_at_1_per_μm_eV": 4.38, "onset_above_band_gap_eV": 0.01, "onset_of_direct_absorption_at_10_per_μm_eV": 10.66, "direct_absorption_at_589_nm_per_μm": 0, "efficiency_of_an_ideal_solar_cell_0.5_μm_thick_by_direct_absorption_percent": 0.0}, "ground_state": {"method": "r²SCAN", "program": "dft", "energy_above_hull_meV_per_atom": 0, "magnetic_order": "ferromagnetic", "kind_of_order_is_decided_in_this_method": false}, "notes_on_the_results": {"notes": ["The shift to HSE06's gap, of 3.48 eV, is probably set by d or f levels. It would then be false for the other transitions, and this spectrum far from the real one.", "Every transition is moved up by 3.48 eV, which makes the least direct gap 4.37 eV, as in HSE06. That is also its band gap.", "The transition across r²SCAN's least direct gap, at the zone-boundary point k = (0.5, 0.5, 0), is forbidden or nearly so: its Kane energy 2|p|²/m is under 0.01 eV. No transition at that point up to 3.0 eV higher has a mean Kane energy of 1 eV.", "The polarisations' onsets lie close together: their spread, from where one reaches 1 per μm to where all do, is 0.03 eV.", "Up to 11 eV, the mean ε₂, smoothed by 0.1 eV, has a peak of 0.42 at 4.6 eV.", "The shift exceeds the gap that it corrects, so the strength of the absorption near the edge is uncertain. Where that absorption is strong, the index is uncertain too, even at long wavelengths. In a magnet one shift for all transitions is crude, and those within an ion's own shell, which colour many such crystals, are missing. r²SCAN misplaces the f levels of Yb, so the transitions from or to them are unreliable.", "The remaining notes are on the crystal's structure and ground state.", "Learned potentials relaxed some other structures of this formula and put them higher, and DFT didn't calculate them, so one may still be lower.", "The magnetic order is undecided, since the lowest states are too close to rank with confidence.", "The ground state's band edges weren't searched for again with spin–orbit coupling, so its gap with that may be too wide."]}, "run_times": {"this_property": ["HSE06 single point with band energies (38 atoms, 16 k-points, bands at 2 k-points, spin-polarised): 15 min on 32 vCPUs (AMD EPYC).", "r²SCAN single point with independent-particle optics, 2 runs (38 atoms, 4×4×4 k-mesh, spin-polarised): 8.4 min (1 k-point for the optics, 60 empty bands) and 56 min (130 empty bands, k·p interpolation between the k-points) on 16 vCPUs (AMD EPYC).", "Together these used 25 vCPU-hours."]}}